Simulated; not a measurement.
{"formula": "Ba2SiS4", "space_group": "Pnma", "property": "band gap under pressure", "method": {"name": "r²SCAN+rVV10, from cells of slightly less and more volume with the shape and atoms relaxed, at 0 K", "program": "dft", "known_error": "In our tests of r²SCAN on nine mostly stiff crystals without moments, the gap's dE/d ln V was on average 1.0 eV from the measured one and its dE/dP 7 meV per GPa, though a soft crystal's error per GPa can be many times that."}, "notes": ["The remaining notes are on the crystal's structure and ground state.", "The gap in r²SCAN+rVV10 is typically 20 to 30% too narrow, by our tests."], "caution": "Some of these results are doubtful; see the notes after them.", "structure": {"cell": {"a": 8.924, "b": 6.758, "c": 12.035}, "sites": [["Ba", "4c", 0.0204, 0.25, 0.1709], ["Ba", "4c", 0.367, 0.25, 0.911], ["Si", "4c", 0.2677, 0.25, 0.5759], ["S", "4c", 0.003, 0.25, 0.9024], ["S", "4c", 0.1911, 0.25, 0.409], ["S", "8d", 0.1747, 0.5058, 0.6475]], "relaxed_in": "r²SCAN+rVV10", "starting_structure": "a calculated one from the Materials Project"}, "values": {"gap_slope_with_pressure_meV_per_GPa": null, "gap_slope_with_log_volume_eV": null, "least_direct_gap_slope_with_log_volume_eV": null, "hydrostatic_bulk_modulus_GPa": 40.9}, "ground_state": {"method": "r²SCAN+rVV10", "program": "dft", "energy_above_hull_meV_per_atom": 0, "band_gap_eV": 3.51, "magnetic_order": "none"}, "notes_on_the_results": {"notes": ["With 2% less and more volume (steps of 0.02 in ln V), and the shape and atoms relaxed, the pressure changes by +0.87 and −0.77 GPa, which is a bulk modulus of 40.9 GPa. Each 1% of volume changes a by 0.17%, b by 0.29% and c by 0.54%.", "The r²SCAN+rVV10 gap changes by −4 meV when squeezed and by −5 meV when stretched. Those make no single slope. The squeezed side alone gives a dE/d ln V of 0.22 eV and the stretched side −0.24, and neither counts as a result.", "The least direct gap changes by −6 meV when squeezed and by −10 meV when stretched. Those make no single slope. The squeezed side alone gives a dE/d ln V of 0.31 eV and the stretched side −0.49, and neither counts as a result."]}, "run_times": {"this_property": ["r²SCAN+rVV10 relaxation in a fixed cell, 8 runs (28 atoms, 48 k-points): from 18 s (3 steps) to 42 s (5 steps) on 16 vCPUs (AMD EPYC), summing to 3.8 min.", "r²SCAN+rVV10 single point with band energies, 3 runs (28 atoms, 18 k-points): from 13 s to 22 s (both of those: bands at 37 k-points) on 16 vCPUs (AMD EPYC), summing to 55 s.", "Together these used 76 vCPU-minutes."]}}